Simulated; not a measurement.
{"material": "LiRhGa2", "structure_type": "space group Fm-3m", "space_group": "Fm-3m (225)", "method": "Plane-wave PAW DFT, on a perfect, fully ordered crystal. r²SCAN, PBEsol and RPBE each relaxed it at 0 K within its space group, and searched its primitive cell for a lower electronic or magnetic state. Each keeps its own lattice. The main method is r²SCAN, whose lattice and moments any further method takes, with no such search. Spin–orbit coupling is left out unless it's named. The linearised Boltzmann equation was solved with harmonic phonons and their couplings from density-functional perturbation theory. It leaves out thermal expansion, anharmonicity, defects, and scattering by other electrons or by spins. A mean resistivity is that of the mean conductivity. A mean free path is the Fermi surface's ρλ over the resistivity, unless it's weighted by the current.", "lab_check": "This method missed its lab check. At room temperature the main method differed from the measured phonon-limited resistivities of 10 compounds by a factor of 1.6 on average (7 too low). Studies of one compound can differ by 70%. It differed from 16 less certain values, most of which include defects' resistance, by a factor of 1.9 on average (15 too low).", "conventional_cell_by_method": {"r²SCAN": {"a_A": 6.0073}, "PBEsol": {"a_A": 5.9884}, "RPBE": {"a_A": 6.1358}}, "primitive_cell_in_r²SCAN": {"vectors_A": [[0.0, 3.0036, 3.0036], [3.0036, 0.0, 3.0036], [3.0036, 3.0036, 0.0]], "fractional_sites": [["Li", 0.0, 0.0, 0.0], ["Rh", 0.5, 0.5, 0.5], ["Ga", 0.25, 0.25, 0.25], ["Ga", 0.75, 0.75, 0.75]]}, "by_method": {"r²SCAN": {"resistivity_uohm_cm": {"295 K": 16.5, "373 K": 21.1, "673 K": 38.3}, "at_295_K": {"mean_free_path_nm": 4.96, "current_weighted_mean_free_path_nm": 5.25}, "on_the_0_K_Fermi_surface": {"electron_phonon_coupling": 0.783, "transport_coupling": 0.827, "log_mean_phonon_meV": 10.1, "squared_plasma_energy_eV2": 57.4}}, "PBEsol": {"resistivity_uohm_cm": {"295 K": 16.1, "373 K": 20.5, "673 K": 37.4}, "at_295_K": {"mean_free_path_nm": 4.95, "current_weighted_mean_free_path_nm": 5.23}, "on_the_0_K_Fermi_surface": {"electron_phonon_coupling": 0.742, "transport_coupling": 0.776, "log_mean_phonon_meV": 10.5, "squared_plasma_energy_eV2": 55.3}}, "RPBE": {"resistivity_uohm_cm": {"295 K": 21.4, "373 K": 27.2, "673 K": 48.5}, "at_295_K": {"mean_free_path_nm": 3.79, "current_weighted_mean_free_path_nm": 4.07}, "on_the_0_K_Fermi_surface": {"electron_phonon_coupling": 0.914, "transport_coupling": 0.936, "log_mean_phonon_meV": 9.57, "squared_plasma_energy_eV2": 50.6}}, "r²SCAN with spin–orbit coupling": {"resistivity_uohm_cm": {"295 K": 16.9, "373 K": 21.6, "673 K": 39.2}, "at_295_K": {"mean_free_path_nm": 4.87, "current_weighted_mean_free_path_nm": 5.15}, "on_the_0_K_Fermi_surface": {"electron_phonon_coupling": 0.787, "transport_coupling": 0.832, "log_mean_phonon_meV": 10.1, "squared_plasma_energy_eV2": 56.2}}}, "mean_resistivity_at_295_K": {"range_across_methods_as_percent_of_their_mean": 30.0, "over_copper's_in_the_same_functional": {"r²SCAN": 9.96, "PBEsol": 9.92, "RPBE": 11.5, "r²SCAN with spin–orbit coupling": 10.2}}, "convergence_in_r²SCAN_at_295_K": {"meshes": {"electrons": [16, 16, 16], "phonons": [4, 4, 4], "scattering": [16, 16, 16]}, "compared_with": "only a scattering mesh of half the divisions", "largest_change_of_the_resistivity_along_an_axis_percent": -0.7}, "run_times": ["r²SCAN relaxation of the crystal, with a search for lower electronic states, in the DFT code (4 atoms): 38 s on 32 vCPUs (AMD EPYC).", "PBEsol relaxation of the crystal, with a search for lower electronic states, in the DFT code (4 atoms): 71 s on 32 vCPUs (Intel Xeon).", "RPBE relaxation of the crystal, with a search for lower electronic states, in the DFT code (4 atoms): 25 s on 32 vCPUs (AMD EPYC 9755).", "r²SCAN phonons and phonon-limited resistivity, in the DFT code, 2 runs (4 atoms): 171 to 360 s each on 32 vCPUs (AMD EPYC).", "PBEsol phonons and phonon-limited resistivity, in the DFT code, 2 runs (4 atoms): 145 to 581 s each on 32 vCPUs (AMD EPYC, Intel Xeon).", "RPBE phonons and phonon-limited resistivity, in the DFT code, 2 runs (4 atoms): 337 to 433 s each on 32 vCPUs (AMD EPYC, Intel Xeon).", "r²SCAN with spin–orbit coupling phonons and phonon-limited resistivity, in the DFT code, 2 runs (4 atoms): 719 to 2,025 s each on 32 vCPUs (AMD EPYC, AMD EPYC 9755)."]}